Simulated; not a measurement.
{"formula": "SrNb2O6", "space_group": "P-31m", "property": "elastic stiffness", "method": {"name": "r²SCAN, from the stresses under strains of about 1% with the atoms relaxed, at 0 K", "program": "dft", "known_error": "In our tests of r²SCAN on semiconductors and insulators without moments, the bulk modulus was typically 6% from the measured one (167 crystals), and the shear modulus 4%, mostly too high (57)."}, "notes": ["The constants are the independent ones, in Voigt's notation, with x along a and y in the plane of a and b.", "The first three moduli are a polycrystal's, as Hill's means of Reuss's and Voigt's bounds, and they give the sound speeds and the Debye temperature. The hydrostatic bulk modulus is a single crystal's, in the limit of zero pressure. The minimum conductivity is Cahill's estimate of what vibrations alone would carry in the same solid fully disordered, at high temperature, and isn't the crystal's.", "An elastically stable crystal can still have unstable vibrations.", "The remaining notes are on the crystal's structure and ground state.", "In a wide-gap oxide of Ti, V, Nb, Ta, Mo or W, the gap in r²SCAN is typically 0 to 15% below the measured edge of absorption, by our tests."], "structure": {"cell": {"a": 5.314, "c": 5.299}, "sites": [["Sr", "1a", 0, 0, 0], ["Nb", "2d", "1/3", "2/3", 0.5], ["O", "6k", 0.3817, 0, 0.293]], "relaxed_in": "r²SCAN", "starting_structure": "a calculated one from the Alexandria database"}, "values": {"bulk_modulus_GPa": 103, "shear_modulus_GPa": 43.4, "young_modulus_GPa": 114, "poisson_ratio": 0.31, "elastically_stable": true, "elastic_constants_GPa": {"C11": 240, "C12": 132, "C13": 53.9, "C33": 98.9, "C44": 37.5, "C15": 18.3}, "density_g_per_cm3": 4.73, "hydrostatic_bulk_modulus_GPa": 87.4, "bulk_modulus_bounds_GPa": [87.4, 118], "shear_modulus_bounds_GPa": [38.2, 48.6], "universal_anisotropy_index": 1.7, "bulk_over_shear_modulus": 2.36, "young_moduli_along_x_y_z_GPa": [141, 141, 83.3], "linear_compressibilities_along_x_y_z_per_TPa": [1.45, 1.45, 8.53], "longitudinal_sound_speed_km_per_s": 5.82, "transverse_sound_speed_km_per_s": 3.03, "mean_sound_speed_km_per_s": 3.39, "debye_temperature_K": 415, "minimum_lattice_thermal_conductivity_W_per_m_K": 1.1}, "measured": ["Measured on SrNb2O6 (monoclinic, P21/c): density 5.11 g/cm³ (298 K)."], "ground_state": {"method": "r²SCAN", "program": "dft", "energy_above_hull_meV_per_atom": 34, "magnetic_order": "none"}, "notes_on_the_results": {"notes": ["The remaining notes are on the crystal's structure and ground state.", "The crystal lies 34 meV per atom above another structure of this formula, a measured one (COD 1530911) in space group P2_1/c."]}, "run_times": {"this_property": ["r²SCAN relaxation in a fixed cell for the elastic constants, 4 runs (9 atoms, 150 k-points): from 10 s to 13 s (both of those: 4 steps) on 16 vCPUs (AMD EPYC), summing to 46 s.", "r²SCAN relaxation in a fixed cell for the elastic constants (9 atoms, 150 k-points, 1 step): 11 s on 4 vCPUs (AMD EPYC).", "Together these used 13 vCPU-minutes."]}}